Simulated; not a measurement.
{"material": "amorphous Zr₀.₇La₀.₃O₁.₈₅ on 4H-SiC", "family": "amorphous insulators on GaN and silicon carbide", "design": {"channel": "4H-SiC", "host": "Zr", "guest": "La", "share": 0.3, "nitrogen": 0}, "what": "one cell of amorphous Zr₀.₇La₀.₃O₁.₈₅", "formula": "La10Zr24O63", "method": "Quenched from the melt with the learned potential PET-MAD, which also gave the vibrations, and relaxed with its cell in r²SCAN (our DFT code). The gap with vibrations is from one snapshot, so its difference from the gap at rest is noisy. A gap is at Γ. It passes over one filled level for every 20 anions, and up to as many empty ones that are spread over fewer than ten atoms. The optical permittivity is from r²SCAN in VASP.", "check_against_measurements": {"summary": "Barriers for holes were compared with 18 photoemission values from three groups, mostly of simple oxides on GaN. A change of insulator within one group's values was 0.63 eV off, against 1.03 eV for predicting no change, but among the metal oxides alone it was hardly better than predicting no change. Barriers for electrons failed the same check (1.6 eV off, no better than no change), and oxynitrides, the interface's own dipole and the other properties are unchecked.", "properties": {"barrier for holes": {"bar": "missed, with an error in a change of 0.63 eV, where 0.5 was allowed and predicting no change gives 1.03", "least_change_taken_as_resolved": "0.65 eV"}}, "failed": {"barrier for electrons": "an error in a change of 1.63 eV, against a bar of 0.50 and 1.60 for predicting no change"}}, "known_limit": "Against 12 measured cases on GaN and SiC, ten of this method's conduction edges were within about 0.8 eV, as often high as low. MgO's was about 3 eV too low, and that of an oxide of Al and Ti 1.5 eV too high. So a change in the barrier for electrons between insulators was no better than predicting none.", "caveats": ["By our own rule, a cell is partly crystallised if its cations' strongest Bragg peak is over half a perfect crystal's. Glassy ones have 0.15 to 0.4 of it, and some lie between.", "The hybrid's gaps of these glasses can miss those of real films by about 2 eV either way. Silica's is 9.9 eV against a measured 8.9 (Afanas'ev and Stesmans, 2000), and MgO's barriers on GaN are 2.3 eV for holes and 0.1 for electrons, against a measured 1.2 and 2.8 (Supardan and colleagues, 2019)."], "quench_ps": 13.8, "partly_crystallised": false, "density_g_cm3": 5.543, "optical_permittivity_zz": 4.297, "gap_ev": {"r2scan": 4.424, "hse06": 5.486, "dielectric_dependent_pbe0": 6.087, "dielectric_dependent_pbe0_with_vibrations": 5.819}, "cations": {"La": {"anions_around": 7.0, "median_bond_angstrom": 2.469}, "Zr": {"anions_around": 6.25, "median_bond_angstrom": 2.112}}, "largest_force_left_ev_angstrom": 0.035, "structure_from_learned_potential": {"lattice_angstrom": [[11.109, 0.0, 0.0], [0.0, 11.109, 0.0], [0.0, 0.0, 11.109]], "sites_fractional": [["La", 0.5985, 0.4154, 0.0965], ["O", 0.0487, 0.6034, 0.5816], ["O", 0.9875, 0.0871, 0.7531], ["O", 0.2417, 0.772, 0.4781], ["Zr", 0.2646, 0.392, 0.2988], ["Zr", 0.8581, 0.5911, 0.0472], ["Zr", 0.5271, 0.3955, 0.4253], ["Zr", 0.892, 0.7216, 0.5794], ["O", 0.6038, 0.2754, 0.2718], ["O", 0.9882, 0.8082, 0.4413], ["O", 0.3519, 0.4891, 0.429], ["Zr", 0.6569, 0.8479, 0.1127], ["O", 0.4904, 0.0346, 0.3783], ["O", 0.379, 0.6414, 0.6395], ["O", 0.2883, 0.5548, 0.184], ["Zr", 0.6666, 0.6403, 0.3317], ["Zr", 0.2248, 0.5894, 0.5233], ["O", 0.5837, 0.7852, 0.7632], ["La", 0.9135, 0.9296, 0.2848], ["O", 0.5279, 0.7427, 0.4027], ["O", 0.228, 0.9708, 0.6823], ["O", 0.5975, 0.6738, 0.1511], ["O", 0.5675, 0.5569, 0.7453], ["O", 0.6898, 0.3218, 0.4771], ["Zr", 0.9545, 0.5288, 0.3357], ["La", 0.26, 0.9332, 0.0687], ["O", 0.5019, 0.0901, 0.6912], ["O", 0.889, 0.1663, 0.9586], ["Zr", 0.2747, 0.3249, 0.0008], ["La", 0.0347, 0.5092, 0.7772], ["La", 0.4103, 0.9032, 0.777], ["O", 0.7604, 0.749, 0.9808], ["O", 0.5912, 0.017, 0.1491], ["O", 0.3838, 0.3272, 0.1466], ["La", 0.7239, 0.4409, 0.6584], ["La", 0.935, 0.8687, 0.8801], ["O", 0.1349, 0.2153, 0.9603], ["Zr", 0.4106, 0.6725, 0.1191], ["O", 0.1132, 0.9412, 0.2141], ["O", 0.0056, 0.6686, 0.9446], ["Zr", 0.476, 0.15, 0.229], ["O", 0.1854, 0.2157, 0.6735], ["O", 0.2536, 0.7216, 0.0261], ["O", 0.4047, 0.3306, 0.8636], ["O", 0.4665, 0.8764, 0.5742], ["Zr", 0.7799, 0.2533, 0.3288], ["Zr", 0.3912, 0.8706, 0.3991], ["O", 0.8128, 0.9557, 0.0827], ["O", 0.3819, 0.8271, 0.2209], ["O", 0.4649, 0.3615, 0.6123], ["O", 0.1145, 0.9468, 0.9203], ["O", 0.2256, 0.4721, 0.6701], ["Zr", 0.8233, 0.1793, 0.7813], ["O", 0.9592, 0.4434, 0.0026], ["Zr", 0.9867, 0.2717, 0.0732], ["Zr", 0.1431, 0.581, 0.0665], ["O", 0.7963, 0.2704, 0.1401], ["O", 0.2571, 0.0029, 0.4359], ["O", 0.9967, 0.8402, 0.6774], ["O", 0.1731, 0.2574, 0.3992], ["O", 0.1316, 0.5085, 0.3748], ["O", 0.5467, 0.5041, 0.2824], ["O", 0.9224, 0.3564, 0.383], ["O", 0.8463, 0.6088, 0.7178], ["O", 0.5632, 0.2091, 0.0321], ["Zr", 0.6047, 0.6622, 0.8988], ["O", 0.301, 0.1059, 0.1933], ["La", 0.6573, 0.004, 0.5303], ["La", 0.3467, 0.1652, 0.5547], ["O", 0.7243, 0.8014, 0.5588], ["Zr", 0.7287, 0.1166, 0.0501], ["O", 0.4017, 0.2664, 0.3733], ["Zr", 0.1169, 0.9007, 0.5385], ["O", 0.9113, 0.3371, 0.7203], ["O", 0.2097, 0.477, 0.9264], ["O", 0.7179, 0.5193, 0.9552], ["Zr", 0.3964, 0.4716, 0.7334], ["O", 0.6862, 0.0701, 0.8757], ["O", 0.7763, 0.0813, 0.3584], ["Zr", 0.152, 0.0974, 0.3047], ["O", 0.4682, 0.5628, 0.9754], ["O", 0.7427, 0.8021, 0.2682], ["O", 0.9999, 0.1632, 0.2183], ["O", 0.3515, 0.0793, 0.894], ["O", 0.7926, 0.5263, 0.213], ["O", 0.5045, 0.8078, 0.9907], ["La", 0.0118, 0.2307, 0.5548], ["O", 0.8316, 0.6099, 0.4344], ["O", 0.0036, 0.6215, 0.1816], ["Zr", 0.5257, 0.1848, 0.8465], ["O", 0.0336, 0.0452, 0.4522], ["O", 0.6129, 0.5539, 0.5039], ["Zr", 0.552, 0.7059, 0.5964], ["O", 0.7978, 0.1266, 0.6149], ["O", 0.6663, 0.29, 0.7961], ["Zr", 0.1571, 0.0919, 0.8091], ["O", 0.1435, 0.3745, 0.1418]]}, "structure_after_r2scan": {"lattice_angstrom": [[11.04, -0.018, 0.133], [-0.018, 11.277, 0.163], [0.133, 0.163, 11.04]], "sites_fractional": [["La", 0.6003, 0.4144, 0.096], ["O", 0.0572, 0.6193, 0.5928], ["O", 0.9848, 0.0799, 0.7672], ["O", 0.2451, 0.7749, 0.4779], ["Zr", 0.2619, 0.3951, 0.3017], ["Zr", 0.8617, 0.5927, 0.0418], ["Zr", 0.524, 0.3964, 0.4267], ["Zr", 0.8911, 0.7207, 0.577], ["O", 0.6019, 0.2787, 0.2756], ["O", 0.9917, 0.8101, 0.4381], ["O", 0.3501, 0.4889, 0.427], ["Zr", 0.6598, 0.8495, 0.1089], ["O", 0.4911, 0.0382, 0.3835], ["O", 0.3755, 0.6386, 0.6398], ["O", 0.2832, 0.5567, 0.1846], ["Zr", 0.6687, 0.6399, 0.3291], ["Zr", 0.226, 0.5919, 0.5241], ["O", 0.5803, 0.783, 0.7594], ["La", 0.9119, 0.9334, 0.2851], ["O", 0.5297, 0.743, 0.4021], ["O", 0.2263, 0.9748, 0.68], ["O", 0.6004, 0.6785, 0.1521], ["O", 0.5621, 0.5569, 0.748], ["O", 0.6858, 0.3207, 0.4806], ["Zr", 0.9535, 0.524, 0.3284], ["La", 0.2684, 0.9343, 0.0717], ["O", 0.5041, 0.0859, 0.6927], ["O", 0.8848, 0.1778, 0.958], ["Zr", 0.2738, 0.3276, 0.0071], ["La", 0.0318, 0.5041, 0.775], ["La", 0.4034, 0.8974, 0.7769], ["O", 0.7651, 0.7508, 0.976], ["O", 0.5916, 0.0138, 0.1544], ["O", 0.383, 0.3336, 0.1504], ["La", 0.7181, 0.4397, 0.6588], ["La", 0.9414, 0.8722, 0.8779], ["O", 0.1367, 0.2168, 0.9611], ["Zr", 0.4135, 0.6724, 0.1257], ["O", 0.1144, 0.947, 0.2132], ["O", 0.0115, 0.6667, 0.9359], ["Zr", 0.4773, 0.1533, 0.2313], ["O", 0.1828, 0.2135, 0.672], ["O", 0.2629, 0.7254, 0.023], ["O", 0.4052, 0.325, 0.868], ["O", 0.4659, 0.8738, 0.574], ["Zr", 0.7766, 0.2527, 0.3325], ["Zr", 0.3942, 0.8726, 0.3992], ["O", 0.8159, 0.9588, 0.0791], ["O", 0.3831, 0.8254, 0.2232], ["O", 0.4618, 0.3632, 0.6152], ["O", 0.1248, 0.9424, 0.9208], ["O", 0.2226, 0.4686, 0.6677], ["Zr", 0.8195, 0.1801, 0.7823], ["O", 0.9585, 0.4437, 0.9977], ["Zr", 0.9844, 0.2748, 0.0733], ["Zr", 0.1497, 0.5875, 0.0562], ["O", 0.7944, 0.2705, 0.1425], ["O", 0.2569, 0.0023, 0.4307], ["O", 0.987, 0.844, 0.6736], ["O", 0.1693, 0.2545, 0.3947], ["O", 0.126, 0.5074, 0.3828], ["O", 0.5455, 0.5065, 0.2803], ["O", 0.9201, 0.3533, 0.3812], ["O", 0.8427, 0.602, 0.7123], ["O", 0.5599, 0.2067, 0.0401], ["Zr", 0.6064, 0.6636, 0.8987], ["O", 0.3045, 0.1102, 0.1878], ["La", 0.6571, 0.0023, 0.5371], ["La", 0.3454, 0.1572, 0.554], ["O", 0.7241, 0.7993, 0.5551], ["Zr", 0.7284, 0.1176, 0.0549], ["O", 0.399, 0.2685, 0.3765], ["Zr", 0.1164, 0.8998, 0.5363], ["O", 0.9082, 0.3343, 0.7137], ["O", 0.2193, 0.4796, 0.9222], ["O", 0.7208, 0.5237, 0.9532], ["Zr", 0.3908, 0.4682, 0.7371], ["O", 0.6837, 0.0712, 0.8823], ["O", 0.7724, 0.0816, 0.3601], ["Zr", 0.1519, 0.0993, 0.3008], ["O", 0.4724, 0.5651, 0.9845], ["O", 0.7484, 0.7993, 0.2629], ["O", 0.9973, 0.1614, 0.2172], ["O", 0.355, 0.0719, 0.8951], ["O", 0.7928, 0.5261, 0.2101], ["O", 0.5088, 0.8082, 0.9907], ["La", 0.0093, 0.2259, 0.5514], ["O", 0.8385, 0.6084, 0.4321], ["O", 0.0075, 0.6187, 0.1735], ["Zr", 0.5208, 0.1766, 0.851], ["O", 0.033, 0.0437, 0.4514], ["O", 0.6117, 0.5535, 0.5014], ["Zr", 0.55, 0.7034, 0.595], ["O", 0.8034, 0.121, 0.6178], ["O", 0.6622, 0.2858, 0.7959], ["Zr", 0.1558, 0.0938, 0.8131], ["O", 0.1401, 0.3753, 0.1424]]}, "run_times": ["r²SCAN and HSE06 on the channel's crystal in our DFT code (8 atoms): 8 s on 16 vCPUs (Intel Xeon).", "melt, quench and vibrations of the glass with PET-MAD, 6 runs (97 atoms): 1,274 to 2,112 s each on 4 vCPUs (AMD EPYC, Intel Xeon).", "r²SCAN relaxation of the glass in our DFT code, 6 runs (97 atoms): 145 to 419 s each on 16 vCPUs (AMD EPYC).", "levels of the glass in our DFT code, once with HSE06 and twice with dielectric-dependent PBE0, 6 runs (97 atoms): 240 to 477 s each on 16 vCPUs (AMD EPYC, Intel Xeon).", "melt and quench of the insulator on the channel with PET-MAD, 10 runs (274 atoms): 1,024 to 1,807 s each on 16 vCPUs (AMD EPYC).", "r²SCAN relaxation of the stack in our DFT code, 10 runs (370 atoms): 224 to 749 s each on 16 vCPUs (AMD EPYC, Intel Xeon)."]}